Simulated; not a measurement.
{"material": "amorphous Zr₆₅N₃₅", "family": "amorphous metals", "design": {"base": "Zr", "second": "N", "second_percent": 35, "third": null, "third_percent": 0, "fourth": null, "fourth_percent": 0}, "nominal_atomic_percent": {"N": 35.0, "Zr": 65.0}, "method": "One cell of this glass, which learned potentials quenched from the melt and DFT then relaxed. One cell's values scatter about the glass's. Where there is nitrogen, springs keep its atoms from pairing while a cell is hot, so a real melt might lose that nitrogen as gas. So fast a quench leaves more disorder than a real glass has, and the composition may really crystallise or unmix. VASP then calculated the cells in r²SCAN at one k-point, without spin. A cell counts as relaxed if no force is over 0.15 eV/Å. For the moduli, our DFT code relaxed the atoms of this cell further, to a tolerance of 0.01 eV/Å, in r²SCAN at one k-point, at VASP's volume and with spin treated as in VASP. Atoms moved by up to 0.63 Å, so the moduli are of a slightly different structure from the other values'. Our DFT code then relaxed the atoms again under each of six strains, at ±1%. A cell gives no moduli if an atom then moves by over 0.15 Å. One k-point is coarse for a metal, so a finer mesh could move the moduli either way. The moduli are Voigt's averages, an upper bound. Neighbours are counted within the mean of their solid-angle shells (but within 0.4 Å of the sum of their covalent radii for a pair with N), and their means are over the atoms. The mean bond length averages each kind of bond's median. The formation energy is from the elements' crystals and molecules, whose runs had their own cutoff and k-meshes, with no correction.", "check_against_measurements": {"summary": "Against measurements on amorphous metals, this method's mean error, and its root-mean-square error in a change, were: density 3% high and 9% (31 cases); Young's modulus 9% low and 17% (58 cases, and 2 with no value). Over amorphous materials of all sorts, they were 1% high and 2% for 50 bond lengths, and 1% high and 13% for 53 coordination numbers. No formation energy or thermal conductivity was compared. Magnetisations were compared almost only for alloys rich in Fe, Co and Ni. The spins start parallel, so a dilute alloy can keep a moment here and really be no ferromagnet, as Co₄₅Y₅₅ did, with 0.12 T. Moduli for which DFT relaxed the atoms under strain, as here, weren't compared with measurements. In those that were, a learned potential proposed how the atoms shift, which relaxes them less fully, and so gives stiffer values. So this record's method is probably further below measured moduli, on average, than that comparison shows.", "properties": {"density": {"bar": "missed, with an error in a change of 9%, against a bar of 5.5% and 80% for predicting no change", "least_change_taken_as_resolved": "10%"}, "Young's modulus": {"bar": "unchecked", "least_change_taken_as_resolved": "22%"}}}, "atoms_in_the_cell": {"N": 36, "Zr": 66}, "density_g_per_cm3": 6.409, "youngs_modulus_gpa": 139.568, "mean_coordination": 10.275, "mean_bond_length_angstrom": 2.843, "formation_energy_ev_per_atom": -1.117, "bulk_modulus_gpa": 127.037, "shear_modulus_gpa": 52.991, "failures": [], "structure_from_the_learned_potential": {"cubic_cell_side_angstrom": 11.929, "positions_angstrom": {"N": [[9.195, 1.055, 6.237], [0.322, 11.126, 0.733], [5.071, 6.103, 10.639], [8.529, 8.964, 1.028], [7.823, 2.769, 10.248], [9.692, 2.514, 0.912], [10.37, 2.259, 8.948], [6.846, 5.382, 2.418], [2.932, 6.853, 7.21], [11.229, 5.375, 8.727], [4.041, 3.571, 11.458], [1.928, 0.264, 6.167], [9.921, 11.541, 2.221], [9.86, 5.445, 2.022], [8.891, 3.885, 7.457], [0.378, 8.629, 6.97], [2.535, 3.205, 4.971], [9.302, 9.16, 7.815], [8.799, 6.694, 6.559], [11.593, 2.123, 3.527], [8.279, 11.716, 11.431], [1.044, 4.777, 11.434], [1.387, 1.438, 8.868], [10.255, 4.641, 4.711], [2.976, 2.16, 2.319], [1.503, 10.299, 9.829], [2.106, 7.427, 10.957], [10.436, 10.233, 4.791], [1.838, 6.83, 3.239], [5.986, 1.135, 2.678], [9.523, 5.999, 11.045], [2.822, 0.989, 11.669], [4.245, 9.53, 4.069], [5.15, 0.967, 5.643], [5.589, 6.489, 6.495], [8.499, 1.909, 3.623]], "Zr": [[4.049, 7.554, 2.918], [9.907, 7.306, 0.823], [8.357, 10.452, 9.398], [3.839, 11.31, 5.347], [0.319, 3.312, 9.6], [5.329, 10.106, 8.496], [9.317, 4.347, 9.581], [5.31, 1.984, 7.397], [4.821, 1.86, 0.864], [9.977, 3.397, 2.917], [2.939, 5.288, 10.477], [9.633, 1.589, 10.886], [9.095, 10.868, 6.469], [4.204, 7.928, 11.606], [3.79, 4.888, 6.21], [6.417, 9.281, 4.42], [4.848, 6.747, 8.56], [8.863, 9.752, 3.09], [2.579, 4.702, 3.372], [0.584, 10.49, 5.768], [8.095, 0.895, 1.683], [5.754, 5.898, 4.355], [2.061, 3.076, 0.57], [7.151, 5.131, 7.171], [6.636, 0.894, 10.47], [2.262, 2.311, 6.955], [8.126, 4.476, 0.713], [10.334, 8.297, 5.879], [2.37, 11.455, 8.203], [11.394, 1.139, 1.519], [0.048, 6.492, 10.392], [1.458, 7.254, 5.549], [3.355, 2.072, 9.894], [6.945, 10.009, 0.049], [1.496, 1.198, 4.143], [6.935, 7.468, 1.798], [5.207, 10.95, 2.385], [5.023, 5.138, 0.924], [10.022, 10.53, 0.196], [4.206, 8.234, 6.016], [2.299, 11.925, 1.592], [2.172, 9.268, 3.401], [10.331, 5.293, 6.771], [7.279, 8.164, 6.992], [6.797, 3.311, 3.097], [5.988, 3.955, 10.113], [6.983, 0.612, 4.686], [4.329, 2.152, 3.991], [8.809, 3.067, 5.495], [8.36, 1.876, 8.091], [1.149, 9.323, 11.68], [11.659, 10.153, 2.762], [3.881, 11.044, 11.073], [9.463, 7.312, 8.871], [10.22, 0.546, 4.286], [8.637, 6.046, 4.029], [0.279, 3.65, 5.101], [11.092, 4.399, 0.426], [11.38, 1.043, 7.553], [7.184, 6.795, 10.729], [11.418, 9.754, 8.611], [11.56, 6.196, 3.373], [1.687, 6.487, 1.071], [0.87, 0.316, 10.752], [2.213, 8.323, 8.833], [1.363, 5.435, 7.842]]}}, "structure_relaxed_by_dft": {"cubic_cell_side_angstrom": 11.913, "positions_angstrom": {"N": [[8.95, 1.004, 6.168], [0.283, 11.096, 0.71], [5.07, 6.071, 10.641], [8.51, 8.914, 0.985], [7.812, 2.811, 10.355], [9.662, 2.543, 0.89], [10.367, 2.319, 8.944], [6.852, 5.377, 2.398], [2.946, 6.939, 7.224], [11.147, 5.462, 8.695], [4.03, 3.57, 11.418], [1.917, 0.25, 6.101], [9.912, 11.56, 2.218], [9.867, 5.434, 2.028], [8.82, 3.86, 7.463], [0.321, 8.587, 6.87], [2.588, 3.212, 5.026], [9.33, 9.182, 7.853], [8.847, 6.728, 6.564], [11.557, 2.112, 3.526], [8.319, 11.749, 11.406], [1.017, 4.79, 11.373], [1.32, 1.456, 8.841], [10.231, 4.604, 4.693], [2.969, 2.2, 2.337], [1.563, 10.294, 9.844], [2.128, 7.412, 11.002], [10.431, 10.225, 4.721], [1.803, 6.756, 3.241], [5.978, 1.142, 2.67], [9.531, 6.03, 11.029], [2.791, 1.021, 11.655], [4.309, 9.541, 4.001], [5.138, 0.92, 5.622], [5.577, 6.448, 6.489], [8.455, 1.895, 3.582]], "Zr": [[4.061, 7.489, 3.008], [9.913, 7.283, 0.864], [8.495, 10.572, 9.374], [3.814, 11.257, 5.322], [0.311, 3.39, 9.545], [5.398, 10.071, 8.571], [9.292, 4.35, 9.592], [5.235, 1.721, 7.482], [4.772, 1.878, 0.91], [9.954, 3.378, 2.91], [2.923, 5.3, 10.424], [9.619, 1.607, 10.837], [9.112, 10.807, 6.42], [4.236, 7.904, 11.709], [3.71, 4.838, 6.247], [6.437, 9.227, 4.406], [4.88, 6.756, 8.593], [8.857, 9.735, 3.064], [2.559, 4.656, 3.386], [0.573, 10.498, 5.71], [8.128, 0.83, 1.652], [5.755, 5.843, 4.369], [2.039, 3.115, 0.569], [7.071, 5.09, 7.229], [6.633, 0.921, 10.451], [2.244, 2.279, 6.963], [8.061, 4.392, 0.641], [10.346, 8.257, 5.746], [2.418, 11.422, 8.165], [11.351, 1.153, 1.491], [0.041, 6.532, 10.391], [1.529, 7.296, 5.492], [3.282, 2.103, 9.875], [6.955, 10.037, 0.033], [1.528, 1.246, 4.113], [6.932, 7.463, 1.781], [5.229, 10.948, 2.355], [5.016, 5.121, 0.943], [10.02, 10.519, 0.162], [4.267, 8.233, 6.059], [2.254, 11.91, 1.577], [2.243, 9.175, 3.288], [10.264, 5.228, 6.765], [7.334, 8.168, 7.077], [6.799, 3.282, 2.993], [5.941, 3.944, 10.107], [6.981, 0.581, 4.684], [4.381, 2.176, 4.005], [8.66, 3.07, 5.472], [8.301, 1.806, 8.067], [1.169, 9.288, 11.724], [11.629, 10.172, 2.748], [3.819, 11.038, 11.016], [9.498, 7.328, 8.91], [10.193, 0.595, 4.306], [8.638, 6.003, 4.0], [0.259, 3.614, 5.131], [11.054, 4.411, 0.403], [11.349, 1.037, 7.58], [7.164, 6.79, 10.721], [11.478, 9.651, 8.544], [11.555, 6.16, 3.397], [1.698, 6.463, 1.089], [0.864, 0.279, 10.719], [2.353, 8.339, 8.943], [1.288, 5.595, 7.783]]}}, "run_times": ["tight r²SCAN relaxation in our DFT code, 5 runs (97 to 102 atoms): 28 to 44 s each on 16 vCPUs (AMD EPYC).", "r²SCAN relaxations in our DFT code at a strain of each sign, 25 runs (97 to 102 atoms): 47 to 167 s each on 16 vCPUs (AMD EPYC, Intel Xeon)."]}